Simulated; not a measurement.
{"formula": "Ga(SO4)F", "space_group": "C2/c", "property": "orbital make-up of the electronic states", "method": {"name": "r²SCAN, with Löwdin's projections of the states", "program": "our DFT code", "known_error": "In our tests on 61 crystals, our DFT code and VASP agreed within 0.05 eV on a centre and 1 point on a share nine times in ten, but another choice of orbitals often changes a share by 10 to 60% of itself, and typically moves a centre by 0.1 eV, or by 0.3 for an early metal's d and 0.7 for a metal's p."}, "notes": ["Our DFT code projects the states on free atoms' orbitals, made orthogonal by Löwdin's method, and our own script averages over energy, so counts and shares are approximate.", "A shell's centre is the mean energy of the middle 80% of its filled states, over all its element's atoms, and its marks are the means around their 10% and 90% points. Its count includes its share of the bonds, so a formally empty shell has one too.", "What a shell has below the lowest energy that is counted, as in the 2s bands of N, O and F, is left out, so its count can be short.", "Energies are from the valence-band top, and states are counted down to −12 eV, or −17 for Ga 4s. A shell may have gaps between its marks, so its centre is a mean and needn't be a level. Weight in a distant band can pull a mark far out, and the centre too.", "The shares of the highest filled and the lowest empty state are means over any states that are degenerate with them. Those within 0.3 eV can differ, since a flatter band nearby can outweigh that state.", "The rest of the states lies in shells that aren't named, such as most elements' outer s, or in no orbital, as between the atoms.", "The remaining notes are on the crystal's structure and ground state.", "The gap in r²SCAN is typically 20 to 30% too narrow, by our tests."], "values": {"filled_shells": {"Ga 4s": {"electrons_per_atom": 0.5, "centre_eV": -8.17, "lower_mark_eV": -10.2, "upper_mark_eV": -4.0}, "Ga 4p": {"electrons_per_atom": 0.8, "centre_eV": -6.06, "lower_mark_eV": -9.5, "upper_mark_eV": -2.9}, "S 3p": {"electrons_per_atom": 1.2, "centre_eV": -6.31, "lower_mark_eV": -8.0, "upper_mark_eV": -3.4}, "O 2p": {"electrons_per_atom": 4.8, "centre_eV": -2.91, "lower_mark_eV": -7.6, "upper_mark_eV": -0.4}, "F 2p": {"electrons_per_atom": 5.6, "centre_eV": -3.23, "lower_mark_eV": -5.4, "upper_mark_eV": -2.0}}, "shares_within_0.3_eV_of_the_valence_band_top_percent": {"O 2p": 96, "F 2p": 2, "the rest": 1}, "shares_within_0.3_eV_of_the_conduction_band_bottom_percent": {"Ga 4s": 53, "O 2p": 6, "S 3p": 3, "F 2p": 2, "Ga 4p": 1, "the rest": 36}, "shares_of_the_highest_filled_state_percent": {"O 2p": 95, "F 2p": 4, "the rest": 1}, "shares_of_the_lowest_empty_state_percent": {"Ga 4s": 54, "O 2p": 4, "S 3p": 3, "F 2p": 2, "the rest": 37}}, "structure": {"cell": {"a": 7.17, "b": 7.021, "c": 7.179, "beta": 119.77}, "sites": [["Ga", "4c", 0.25, 0.25, 0], ["S", "4e", 0, 0.1336, 0.25], ["O", "8f", 0.0986, 0.261, 0.1606], ["O", "8f", 0.1662, 0.0156, 0.4229], ["F", "4e", 0, 0.6639, 0.25]], "relaxed_in": "r²SCAN", "starting_structure": "a calculated one, made by putting other elements into a structure from the Materials Project or the Crystallography Open Database and relaxing it with the learned potential PET-OMat"}, "ground_state": {"method": "r²SCAN", "program": "our DFT code", "energy_above_hull_meV_per_atom": 0, "magnetic_order": "none"}, "run_times": {"this_property": ["Our DFT code, r²SCAN single point with density of states (14 atoms, 6×6×6 k-mesh, 12×12×12 k-mesh for the density of states): 23 s on 16 vCPUs (AMD EPYC)."]}}